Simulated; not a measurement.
{"formula": "GdIr2", "space_group": "Fd-3m", "property": "magnetic ground state among collinear orders", "method": {"name": "r²SCAN", "program": "dft", "known_error": "On compounds whose moments are Gd's in our tests, it told rightly whether a magnet has a net moment or is an antiferromagnet in 74 of 88, and gave a net moment to 14 of the 68 antiferromagnets. Its competing phases and elements may have used one too. Put on one zero, their energies agreed within 0.13 meV per atom in nine of ten, but about one magnetic run in fifty ended in another state."}, "notes": ["The moments are spins alone, and a site's is that within a sphere whose radius is about 0.4 of its atom's shortest bond.", "The values with spin–orbit coupling rest on a further run, with no atom moved and the spins started along c. All the others leave it out.", "The polarisation is averaged over about 0.1 eV.", "r²SCAN can choose the wrong magnetic order in a metal."], "caution": "Some of these results are doubtful; see the notes after them.", "structure": {"origin_choice": 2, "cell": {"a": 7.565}, "sites": [["Gd", "8a", 0.125, 0.125, 0.125], ["Ir", "16d", 0.5, 0.5, 0.5]], "relaxed_in": "r²SCAN", "starting_structure": "a measured one from the Crystallography Open Database"}, "values": {"magnetic_order": "ferromagnetic", "kind_of_order_is_decided_in_this_method": true, "net_moment_μB_per_formula_unit": 7.05, "magnetisation_T": 1.52, "site_moments_μB": {"Gd": 7.11, "Ir": -0.11}, "spin_polarisation_at_fermi_level_percent": 14, "with_spin_orbit": {"sizes_of_spin_moments_μB": {"Gd": 7.08}, "net_spin_moment_μB_per_formula_unit": 6.97}, "without_it_on_the_same_k_points": {"sizes_of_spin_moments_μB": {"Gd": 7.11}, "net_spin_moment_μB_per_formula_unit": 7.0}, "list_of_orders": [{"order": "parallel spins", "energy_meV_per_magnetic_atom": 0}, {"order": "spins opposed in 3/4 of the Gd–Gd pairs at 3.28 Å and 1/4 at 6.27 Å", "energy_meV_per_magnetic_atom": 17.8}, {"order": "spins opposed in 1/4 of the Gd–Gd pairs at 3.28 Å and 3/4 at 6.27 Å", "energy_meV_per_magnetic_atom": 21}, {"order": "spins opposed in 1/4 of the Gd–Gd pairs at 3.28 Å and 7/12 at 6.27 Å", "energy_meV_per_magnetic_atom": 21}, {"order": "spins opposed in all of the Gd–Gd pairs at 3.28 Å and all at 6.27 Å", "energy_meV_per_magnetic_atom": 28}]}, "measured": ["The measured net moment is about 7 μB per formula unit, by magnetic measurements (Tari et al., Journal of the Less-Common Metals, 1981).", "A measured moment includes the orbital part, which a calculation without spin–orbit coupling leaves out.", "Measured: saturation moment per atom 2.28 μB (cubic Laves)."], "ground_state": {"method": "r²SCAN", "program": "dft", "energy_above_hull_meV_per_atom": 0}, "notes_on_the_results": {"notes": ["By their coarse meshes of k-points, the list's energies can be several meV off.", "This is the lowest state found from six collinear starts. The list's distances and energies, per Gd, are from rougher runs with fewer k-points, on the structure relaxed from parallel spins. With the full k-points, and relaxed only where that promised a gain, the best other state lies 18.3 meV per Gd higher. The list leaves out further states, from +24 up.", "Spin–orbit coupling takes the ground state's density of states at the Fermi level from 0.45 to 0.67 per eV per atom. So large a change may come from a sharp peak, and is then unreliable."]}}